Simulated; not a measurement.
{"formula": "Na7Co2O6", "space_group": "C2/c", "property": "relaxed structure and ground state", "method": {"name": "LDA", "program": "dft", "in_general": "The crystal is relaxed with density functional theory in a plane-wave PAW code, using LDA, the local density approximation, with spin. DFT starts from a learned potential's guess (PET-MAD or PET-OMat) where that lies near the starting structure, and from the starting structure too where the guess goes far. A few collinear magnetic orders are tried wherever a moment survives, and the relaxation keeps the starting symmetry unless such an order lowers it. All this is at 0 K, for perfectly ordered crystals, without zero-point energy, spin–orbit coupling, a Hubbard U or long-range dispersion forces.", "caveats": ["The ground state's runs didn't search the filling of the open d or f shell, so a state of lower energy, perhaps with a gap, may have been missed.", "Its PAW files were made for PBE, and in tests two programs' LDA formation energies typically differed by 0.01 eV per atom, and by 0.02 in oxides."]}, "values": {"volume_Å3_per_atom": 13.23, "density_g_per_cm3": 3.14, "formation_energy_eV_per_atom": -1.402, "band_gap_eV": 0.0, "magnetic_order": "antiferromagnetic", "net_spin_moment_μB_per_formula_unit": 0.0, "largest_atomic_spin_moment_μB": 2.27}, "structure": {"cell": {"a": 14.381, "b": 5.579, "c": 10.276, "beta": 105.6}, "sites": [["Na", "4e", 0, 0.0769, 0.25], ["Na", "8f", 0.0588, 0.3593, 0.6485], ["Na", "8f", 0.1679, 0.4104, 0.4052], ["Na", "8f", 0.226, 0.0341, 0.8085], ["Co", "8f", 0.1253, 0.1115, 0.0385], ["O", "8f", 0.0953, 0.2276, 0.8733], ["O", "8f", 0.1205, 0.2721, 0.1881], ["O", "8f", 0.1769, 0.1776, 0.5858]], "relaxed_in": "LDA", "starting_structure": "a measured one from the Crystallography Open Database", "before_relaxation": {"space_group": "C2/c", "cell": {"a": 14.603, "b": 5.813, "c": 10.586, "beta": 104.97}, "sites": [["Na", "4e", 0, 0.0718, 0.25], ["Na", "8f", 0.0603, 0.3633, 0.6507], ["Na", "8f", 0.167, 0.4054, 0.4053], ["Na", "8f", 0.2239, 0.0334, 0.806], ["Co", "8f", 0.1238, 0.1159, 0.039], ["O", "8f", 0.0958, 0.2322, 0.8764], ["O", "8f", 0.1205, 0.2742, 0.1872], ["O", "8f", 0.1733, 0.1696, 0.5803]]}}, "measured": ["Measured at an unlisted temperature: a = 14.603 Å, b = 5.813 Å, c = 10.586 Å and β = 104.97° (Sofin et al., Solid State Sciences 6, 1163, 2004; COD 1534980). The relaxed volume is 8.5% smaller. In the measured cell, the relaxed fractional coordinates put every atom within 0.09 Å of its measured place."], "notes_on_the_results": {"notes": ["Relaxed Na₇Co₂O₆: space group C2/c, 30 atoms in the primitive cell, 13.23 Å³ per atom, 3.14 g/cm³", "Neighbours: Na1 has 4 O (2 at 2.28 and 2 at 2.33 Å) [NaO₄, with angles of 86, 97, 123 and 125°]. Na2 and Na3 have 4 O at 2.22 to 2.34 Å [NaO₄, with angles of 87 to 130°]. Na4 has 5 O at 2.35 to 2.50 Å [distorted NaO₅ square pyramid]. Co has 3 O (1 at 1.76, 1 at 1.79 and 1 at 1.80 Å) [CoO₃ trigonal plane]. O1, O2 and O3 have 1 Co at 1.76 to 1.80 Å and 5 Na at 2.22 to 2.50 Å. The shortest Na–Na distance is 2.86 Å, Na–Co 2.88 Å and Co–Co 3.69 Å.", "Formation energy: −1.402 eV per atom, from bcc Na (space group Im-3m), ferromagnetic hcp Co (space group P6_3/mmc) and O₂ molecules.", "Magnetism: antiferromagnetic, with no net moment. Spins are opposed in all of the Co–Co pairs at 3.69 Å and in all at 4.17 Å. The spins form alternating (010) layers, 1.2 to 1.5 Å apart. The moments within atomic spheres, whose radii are about 0.4 of each atom's shortest bond and so grow with it, are Co ±2.27, O1 ±0.27, O2 ±0.26, O3 ±0.27 μB.", "This is the lowest state found from 11 collinear starts. On the structure relaxed from parallel spins, rougher runs with fewer k-points give the states these energies in meV per Co, by the share of Co–Co pairs that are opposed: this order (all at 3.69 Å, all at 4.17 Å and all at 5.29 Å), −12.1; all at 3.69 Å, none at 4.17 Å and none at 5.29 Å, −7.9; none at 3.69 Å, all at 4.17 Å and all at 5.29 Å, −5.8; half at 3.69 Å, half at 4.17 Å and half at 5.29 Å, −1.5; parallel, 0. With the full k-points, and relaxed only where that promised a gain, this state lies 12.1 meV per Co below parallel spins. Relaxing this order promised next to no gain, so its structure is the one to which the parallel start relaxed. The list leaves out further states, from −0.8 up.", "Band gap (LDA): none, or under 0.05 eV. Its Fermi level lies less than 0.1 eV above a gap of about 0.4 eV, with 2 electrons between them for every 30 atoms. The density of states at the Fermi level, averaged over about 0.1 eV, is 0.75 per eV per atom."]}, "run_times": {"this_calculation": ["The learned potential PET-OMat, first guess at the structure, which DFT may not use (30 atoms): 11 s on 4 vCPUs (AMD EPYC).", "LDA single point (30 atoms, 30 k-points, spin-polarised): 25 s on 4 vCPUs (AMD EPYC).", "LDA single point, 14 runs: from 12 s (30 atoms, 100 k-points, light settings) to 78 s (30 atoms, 240 k-points, spin-polarised) on 16 vCPUs, summing to 6.6 min.", "LDA relaxation, 2 runs (30 atoms, 6 steps): 23 s (108 k-points, spin-polarised) and 27 s (120 k-points) on 16 vCPUs (AMD EPYC).", "LDA single point with band energies (30 atoms, 240 k-points, bands at 166 k-points, spin-polarised): 5.6 min on 16 vCPUs (AMD EPYC).", "Together these used 3.5 vCPU-hours."]}}